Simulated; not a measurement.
{"material": "amorphous Ta₇₅Al₂₅ oxide", "nominal_atomic_percent": {"Al": 7.69, "O": 69.23, "Ta": 23.08}, "how_its_cells_were_made": "The learned potential PET-MAD-S 1.6 cooled 6 melts of about 104 atoms (starting temperature 4000 to 4400 K) at 88 to 97 K/ps, with its pressure corrected to DFT's, to 45% of their starting temperature, and then to 300 K in a few ps. VASP, in r²SCAN+rVV10 without spin, then relaxed each glass's atoms and volume at 0 K. Springs kept the hot anions from pairing. So fast a quench leaves more disorder than a real glass has, and the composition may really crystallise or unmix.", "cell": "Number 3 of 6. One cell's values scatter about the glass's.", "atoms_in_the_cell": {"Al": 8, "O": 72, "Ta": 24}, "structure": {"method": "A learned potential's quench, last relaxed in r²SCAN+rVV10 by our DFT code.", "cubic_cell_side_angstrom": 11.316, "positions_angstrom": {"Al": [[5.9, 2.38, 0.54], [11.23, 7.78, 5.11], [4.54, 8.0, 10.05], [1.3, 7.14, 8.15], [9.21, 3.06, 0.5], [6.24, 1.64, 9.04], [8.94, 5.5, 4.78], [3.92, 0.55, 2.32]], "O": [[6.91, 0.86, 3.73], [9.61, 2.56, 2.24], [10.84, 5.39, 1.73], [9.52, 9.15, 6.66], [0.92, 8.07, 0.72], [7.62, 2.17, 0.34], [3.25, 9.15, 10.33], [8.11, 5.89, 3.29], [9.9, 8.19, 9.0], [3.42, 11.12, 0.86], [5.18, 1.73, 2.03], [3.73, 4.04, 8.14], [10.6, 0.5, 6.47], [9.11, 2.05, 4.74], [10.34, 4.56, 4.37], [9.62, 7.0, 5.35], [4.68, 10.73, 3.4], [3.58, 3.79, 2.41], [8.29, 10.31, 4.32], [10.82, 0.51, 3.44], [1.0, 6.93, 4.0], [6.49, 9.06, 2.7], [4.78, 1.48, 8.02], [1.68, 9.93, 2.59], [0.19, 7.36, 6.83], [0.93, 3.42, 2.83], [2.54, 1.95, 7.19], [10.15, 2.83, 7.67], [0.27, 9.47, 4.81], [2.82, 0.75, 9.84], [7.28, 2.94, 8.42], [3.41, 10.4, 7.73], [4.04, 1.99, 4.82], [5.01, 7.97, 8.39], [2.41, 11.17, 5.41], [6.49, 2.66, 5.79], [4.22, 6.43, 10.84], [2.67, 6.55, 7.22], [8.35, 4.65, 1.04], [6.37, 3.91, 3.42], [3.08, 3.74, 10.82], [9.95, 1.56, 11.05], [10.18, 4.03, 10.56], [2.94, 4.38, 5.03], [7.12, 0.38, 9.88], [8.47, 0.01, 1.64], [0.99, 10.28, 10.88], [7.31, 6.92, 1.14], [0.91, 5.81, 9.27], [2.28, 5.84, 1.51], [9.58, 11.05, 9.14], [5.64, 4.14, 0.74], [9.63, 9.83, 11.29], [0.89, 0.22, 8.19], [7.28, 9.89, 7.78], [8.25, 4.54, 6.04], [3.76, 8.41, 1.6], [10.23, 7.71, 2.49], [1.09, 8.66, 9.01], [9.86, 5.52, 8.09], [7.6, 7.09, 7.33], [7.99, 0.89, 6.86], [5.09, 2.23, 10.29], [2.41, 1.15, 3.05], [5.46, 11.22, 5.82], [5.12, 6.19, 2.11], [5.94, 8.68, 5.39], [0.88, 4.17, 7.01], [0.77, 2.2, 5.15], [1.14, 2.8, 9.05], [9.96, 7.14, 11.19], [5.82, 8.67, 11.07]], "Ta": [[9.54, 7.26, 7.4], [5.79, 2.31, 4.17], [1.1, 10.92, 4.06], [3.29, 2.48, 9.27], [5.62, 8.02, 1.46], [3.77, 5.01, 0.68], [2.52, 3.02, 3.67], [3.84, 0.52, 6.54], [10.65, 2.88, 3.8], [2.44, 9.58, 0.81], [8.69, 0.28, 10.95], [9.26, 6.52, 1.46], [10.89, 8.74, 10.55], [6.25, 10.22, 4.26], [11.1, 4.32, 9.01], [8.2, 2.83, 6.82], [6.36, 8.46, 7.23], [2.61, 4.75, 6.83], [6.77, 5.14, 2.05], [2.06, 10.46, 9.12], [0.75, 6.73, 2.18], [8.87, 0.49, 3.37], [0.5, 1.86, 7.13], [9.17, 10.83, 7.37]]}}, "density": {"method": "The volume that VASP's r²SCAN+rVV10 gave after the learned potential's quench.", "known_error": "It was 4% from the measured density (root mean square) in 45 oxide glasses and dense films.", "g_per_cm3": 6.54}, "thermal_conductivity": {"method": "Calculated by the harmonic theory of Allen and Feldman, in r²SCAN+rVV10 without spin, by our plane-wave PAW DFT code. That relaxed the cell's atoms again at its volume, to 0.003 eV/Å, and found its force constants by perturbation theory, at 500 eV and Γ. They were interpolated to 4×4×4 wavevectors, with the long-ranged forces of the Born charges. A mode's diffusivity sums its couplings to the others by the heat flux, and we gave that sum's delta function a Gaussian's standard deviation of 1.1 meV, which is four spacings of the lower half of the modes. The modes have Bose–Einstein statistics, and the structure is frozen at every temperature. Anharmonicity, the long free paths of sound waves, any electrons' heat and a film's interfaces are left out.", "known_error": "It usually reads low, and it failed its check on films. For about 55 bulk oxide glasses at room temperature, it gave a median 0.8 of the measured value, and 0.65 to 1.1 for eight in ten. About a quarter of those were measured as diffusivities, which we multiplied by our own heat capacities. For 19 oxide and nitride films the median was 0.8 too, but that range was 0.5 to 1.6, and it predicted the changes between one laboratory's films no better than assuming none. In–Zn and In–Ga–Zn oxides read 0.45 to 0.75, and no oxide of Hf or Zr could be checked. Other temperatures are nearly unchecked, and the cold values can be much lower still, as Si₃N₄'s was at 100 K.", "at_300_k_w_per_m_k": 0.631, "along_x_y_and_z_at_300_k_w_per_m_k": [0.613, 0.61, 0.669], "by_temperature_w_per_m_k": {"100 K": 0.317, "150 K": 0.432, "200 K": 0.517, "250 K": 0.581, "300 K": 0.631, "400 K": 0.698, "500 K": 0.738, "600 K": 0.764}}, "dielectric_response": {"method": "Perturbation theory in r²SCAN+rVV10 by our DFT code, on a shifted 2×2×2 mesh, with the ions' part from the harmonic modes at Γ. One soft mode can dominate that part in a cell.", "known_error": "These weren't themselves checked against measurements. In 356 oxide cells both constants were a median 2% above those of a method in VASP, whose static constant erred by about 25% against measured oxides. That one was 1.6 to 1.8 times too high for five of nine films with much La or Zr, and only 0.4 to 0.6 of the four highest measured constants, those of Nb₂O₅, SrTa₂O₆, LaLuO₃ and a bismuth borate.", "electronic_dielectric_constant": 3.77, "static_dielectric_constant": 15.0, "mean_born_charges_e": {"Al": 3.2, "O": -2.27, "Ta": 5.74}}, "run_times": ["r²SCAN+rVV10 relaxation, perturbation theory with a field and Allen–Feldman sums in our DFT code (104 atoms): 767 s on 16 vCPUs (AMD EPYC)."]}